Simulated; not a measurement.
{"formula": "Rb3CrF7", "space_group": "P4/mbm", "property": "altermagnetism and spin splitting", "method": {"name": "r²SCAN+U (U = 1 eV on Cr)", "program": "dft", "known_error": "Its classing of a given order agreed with a second analysis for all 137 antiferromagnets in our tests, and r²SCAN overstated the largest splitting by 40% in the one metal that we set against photoemission (Yang et al., arXiv:2405.12575)."}, "notes": ["These values belong to the calculated collinear order, which may well not be the real one, and another order would have others.", "In the calculated order, spins are opposed in all of the Cr–Cr pairs at 5.70 Å and in none at 5.83 Å. The real crystal's pattern can be another.", "A mean splitting is over a k-mesh with points where symmetry allows no splitting, which in our tests made it typically 5% too low, and can hide most of a small one.", "The remaining notes are on the crystal's structure and ground state.", "In our tests on five chlorides and bromides, the gap in r²SCAN with a U was up to 1.5 eV too narrow. We have tested no fluoride, whose gap may be several eV too narrow.", "r²SCAN+U can choose the wrong magnetic order, or give one to a crystal that really has none."], "caution": "Some of these results are doubtful; see the notes after them.", "values": {"is_altermagnet": true, "largest_spin_moment_within_a_sphere_μB": 1.62, "wave_type": "d", "mean_splitting_in_the_top_1_eV_of_filled_states_eV": 0.006, "mean_splitting_in_the_bottom_1_eV_of_empty_states_eV": 0.002, "largest_splitting_in_those_filled_states_eV": 0.084, "is_clearly_below_other_sorts_of_order": false, "best_other_order_less_best_altermagnet_meV_per_magnetic_atom": 0.0}, "structure": {"cell": {"a": 8.054, "c": 5.835}, "sites": [["Rb", "2a", 0, 0, 0], ["Rb", "4h", 0.1909, 0.6909, 0.5], ["Cr", "2d", 0, 0.5, 0], ["F", "2b", 0, 0, 0.5], ["F", "4g", 0.1632, 0.6632, 0], ["F", "8k", 0.3891, 0.8891, 0.2222]], "relaxed_in": "r²SCAN+U (U = 1 eV on Cr)", "starting_structure": "a measured one from the Crystallography Open Database"}, "ground_state": {"method": "r²SCAN+U", "program": "dft", "energy_above_hull_meV_per_atom": 2, "magnetic_order": "antiferromagnetic", "kind_of_order_is_decided_in_this_method": false}, "notes_on_the_results": {"notes": ["It is an altermagnet, of d-wave type. No translation or inversion takes one spin's atoms to the other's, but a fourfold rotation does. So the two spins' bands are split, with a sign that changes across two surfaces through Γ. Of the orders that were searched, the best that isn't an altermagnet lies within 0.5 meV per Cr of it, which is too close to rank. That compares the best order of each sort on the structure and k-points of the search's rougher runs, and so leaves out what each gains by relaxing. An order that alternates from cell to cell is no altermagnet. For each of the 5 distinct ways to double the cell, the one that is most like this order was also run, with no atom moved from this order's own relaxed structure. The lowest of those, which alternates across the (001) planes, lies within 0.5 meV per Cr of it, which is too close to rank. The energy that is given for the best other order counts the lowest of the doubled cells too.", "The splittings leave out spin–orbit coupling, and are between each band and the same band of the other spin at its k-point. The largest splitting found in the top 1 eV of the filled states is 0.084 eV, between −0.29 and −0.21 eV from the valence top, at a point near k = (0.2, 0.2, 0.29). Bands are paired in order of energy, which understates a splitting where they cross. Here k is in the reciprocal axes of the conventional cell.", "The remaining notes are on the crystal's structure and ground state.", "The magnetic order is undecided, since the lowest states are too close to rank with confidence."]}, "run_times": {"this_property": ["r²SCAN+U single point, 6 runs (spin-polarised): from 15 s (22 atoms, 64 k-points) to 49 s (44 atoms, 32 k-points) on 16 vCPUs (AMD EPYC), summing to 3.0 min."]}}